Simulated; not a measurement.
{"series": "A molecule breaks one of a surface atom's bonds (the proton's relay: none; the surface: Ge(100)-(2×1), with one H on each dimer atom; the site: 1; the bond: to *Ge (a back bond); the atom's end groups: F₂; the atom's bonds to the solid: 2; the earlier steps: 1 × HF)", "what_changes": "the etchant", "about": "These values are gathered from the members' own records, and the series may have further members that aren't given here. A pair of members is compared in the methods that have both. The methods disagree on it if two put it in opposite orders, each by more than any stated margin, and it's otherwise too close to tell if one is within that margin. Signs are counted likewise. A percentage is null where the mean size is within the margin. Agreement between methods doesn't show that they're right.", "quantities": [{"quantity": "the barrier from the lowest earlier minimum on the surface to the saddle, in eV", "methods_and_checks": [{"for": ["F₂"], "about": "Plane-wave PAW DFT on slabs in VASP 6.6.1, with no zero-point terms. A learned potential proposed the structures, r²SCAN+rVV10 converged them, and any other method is a single point on those. Where 17 saddles from the same search were set against experiments, mostly for small molecules on silicon and metals, r²SCAN+rVV10's energy from the gas was off by 0.38 eV on average (70% of their mean size), and too low in 16. Against seven measured activation energies of eliminations from silanes, halodisilanes and germanes in the gas, r²SCAN+rVV10 with zero-point terms was off by 0.18 eV on average (8%), and missed our mark on the changes between like reactions (0.28 eV off, or about 100% of their mean size). On those molecules ωB97M-V (7%) and CCSD(T) (5%) met our marks. The highest step of one atom's removal didn't predict the measured activation energies of eight whole etches of Si and SiO₂, and missed our mark. Three of those, all by halogens or their atoms, had a stage for which no path to a stable product was found, and the other five were off by 0.8 eV on average (about 80%). These checks, and any counts of repeated searches, are from calculations in our DFT code, another code. The quickest 26 of 28 steps that were searched afresh in both codes had the same sort of outcome, though in one a search found only a part of the path. Their r²SCAN+rVV10 barriers and other energies differed by a mean 0.018 eV (under 2%), and by at most 0.05 eV but for two reaction energies (0.13 and 0.28 eV), whose searches probably found different products. The other 2 weren't compared. RPBE has no dispersion term, so can put a state that dispersion binds, as it does a large adsorbed molecule, far too high. The methods' agreement is therefore also counted without it."}, {"for": ["HCl", "HF", "H₂O"], "about": "Plane-wave PAW DFT on slabs in VASP 6.6.1, with no zero-point terms. A learned potential proposed the structures, r²SCAN+rVV10 converged them, and any other method is a single point on those. Where 17 saddles from the same search were set against experiments, mostly for small molecules on silicon and metals, r²SCAN+rVV10's energy from the gas was off by 0.38 eV on average (70% of their mean size), and too low in 16. Against seven measured activation energies of eliminations from silanes, halodisilanes and germanes in the gas, r²SCAN+rVV10 with zero-point terms was off by 0.18 eV on average (8%), and missed our mark on the changes between like reactions (0.28 eV off, or about 100% of their mean size). On those molecules ωB97M-V (7%) and CCSD(T) (5%) met our marks. The highest step of one atom's removal didn't predict the measured activation energies of eight whole etches of Si and SiO₂, and missed our mark. Three of those, all by halogens or their atoms, had a stage for which no path to a stable product was found, and the other five were off by 0.8 eV on average (about 80%). These checks, and any counts of repeated searches, are from calculations in our DFT code, another code. The quickest 26 of 28 steps that were searched afresh in both codes had the same sort of outcome, though in one a search found only a part of the path. Their r²SCAN+rVV10 barriers and other energies differed by a mean 0.018 eV (under 2%), and by at most 0.05 eV but for two reaction energies (0.13 and 0.28 eV), whose searches probably found different products. The other 2 weren't compared. RPBE has no dispersion term, so can put a state that dispersion binds, as it does a large adsorbed molecule, far too high. The methods' agreement is therefore also counted without it. A value “on a cluster” is a hybrid's on the slab, corrected to the named method on a cluster that is cut from it, and so isn't independent of that hybrid's."}], "members": [{"member": "F₂", "note": "No path was found. A search for the etchant's first reaction there has a record of its own."}, {"member": "HCl", "r²SCAN+rVV10": 1.78, "HSE06-D3(BJ)": 1.95, "rev-vdW-DF2": 1.68, "RPBE": 1.91, "ωB97M-V on a cluster": 2.2}, {"member": "HF", "r²SCAN+rVV10": 1.84, "HSE06-D3(BJ)": 2.03, "rev-vdW-DF2": 1.79, "RPBE": 1.82, "ωB97M-V on a cluster": 2.12}, {"member": "H₂O", "r²SCAN+rVV10": 1.59, "HSE06-D3(BJ)": 1.69, "rev-vdW-DF2": 1.52, "RPBE": 1.5, "ωB97M-V on a cluster": 1.77}], "agreement": {"margin": 0.03, "all methods but RPBE and ωB97M-V on a cluster": {"on_each_member's_sign": {"agree": 3, "disagree": 0}, "on_each_pair's_order": {"agree": 3, "disagree": 0}}, "all methods": {"on_each_member's_sign": {"agree": 3, "disagree": 0}, "on_each_pair's_order": {"agree": 2, "disagree": 1}}, "HSE06-D3(BJ) against r²SCAN+rVV10": {"on_each_member's_sign": {"agree": 3, "disagree": 0}, "on_each_pair's_order": {"agree": 3, "disagree": 0}, "mean_difference": 0.153, "mean_absolute_difference_as_percent_of_the_mean_size": 8.8, "mean_absolute_difference_in_changes_between_members_as_percent_of_their_mean_size": 36.0}, "rev-vdW-DF2 against r²SCAN+rVV10": {"on_each_member's_sign": {"agree": 3, "disagree": 0}, "on_each_pair's_order": {"agree": 3, "disagree": 0}, "mean_difference": -0.0733, "mean_absolute_difference_as_percent_of_the_mean_size": 4.2, "mean_absolute_difference_in_changes_between_members_as_percent_of_their_mean_size": 20.0}, "RPBE against r²SCAN+rVV10": {"on_each_member's_sign": {"agree": 3, "disagree": 0}, "on_each_pair's_order": {"agree": 2, "disagree": 1}, "mean_difference": 0.00667, "mean_absolute_difference_as_percent_of_the_mean_size": 4.6, "mean_absolute_difference_in_changes_between_members_as_percent_of_their_mean_size": 88.0}, "ωB97M-V on a cluster against r²SCAN+rVV10": {"on_each_member's_sign": {"agree": 3, "disagree": 0}, "on_each_pair's_order": {"agree": 2, "disagree": 1}, "mean_difference": 0.293, "mean_absolute_difference_as_percent_of_the_mean_size": 16.9, "mean_absolute_difference_in_changes_between_members_as_percent_of_their_mean_size": 96.0}}}, {"quantity": "the largest rise on the whole way from the reactants to the products, any desorption included, in eV", "methods_and_checks": [{"for": ["F₂"], "about": "Plane-wave PAW DFT on slabs in VASP 6.6.1, with no zero-point terms. A learned potential proposed the structures, r²SCAN+rVV10 converged them, and any other method is a single point on those. Where 17 saddles from the same search were set against experiments, mostly for small molecules on silicon and metals, r²SCAN+rVV10's energy from the gas was off by 0.38 eV on average (70% of their mean size), and too low in 16. Against seven measured activation energies of eliminations from silanes, halodisilanes and germanes in the gas, r²SCAN+rVV10 with zero-point terms was off by 0.18 eV on average (8%), and missed our mark on the changes between like reactions (0.28 eV off, or about 100% of their mean size). On those molecules ωB97M-V (7%) and CCSD(T) (5%) met our marks. The highest step of one atom's removal didn't predict the measured activation energies of eight whole etches of Si and SiO₂, and missed our mark. Three of those, all by halogens or their atoms, had a stage for which no path to a stable product was found, and the other five were off by 0.8 eV on average (about 80%). These checks, and any counts of repeated searches, are from calculations in our DFT code, another code. The quickest 26 of 28 steps that were searched afresh in both codes had the same sort of outcome, though in one a search found only a part of the path. Their r²SCAN+rVV10 barriers and other energies differed by a mean 0.018 eV (under 2%), and by at most 0.05 eV but for two reaction energies (0.13 and 0.28 eV), whose searches probably found different products. The other 2 weren't compared. RPBE has no dispersion term, so can put a state that dispersion binds, as it does a large adsorbed molecule, far too high. The methods' agreement is therefore also counted without it."}, {"for": ["HCl", "HF", "H₂O"], "about": "Plane-wave PAW DFT on slabs in VASP 6.6.1, with no zero-point terms. A learned potential proposed the structures, r²SCAN+rVV10 converged them, and any other method is a single point on those. Where 17 saddles from the same search were set against experiments, mostly for small molecules on silicon and metals, r²SCAN+rVV10's energy from the gas was off by 0.38 eV on average (70% of their mean size), and too low in 16. Against seven measured activation energies of eliminations from silanes, halodisilanes and germanes in the gas, r²SCAN+rVV10 with zero-point terms was off by 0.18 eV on average (8%), and missed our mark on the changes between like reactions (0.28 eV off, or about 100% of their mean size). On those molecules ωB97M-V (7%) and CCSD(T) (5%) met our marks. The highest step of one atom's removal didn't predict the measured activation energies of eight whole etches of Si and SiO₂, and missed our mark. Three of those, all by halogens or their atoms, had a stage for which no path to a stable product was found, and the other five were off by 0.8 eV on average (about 80%). These checks, and any counts of repeated searches, are from calculations in our DFT code, another code. The quickest 26 of 28 steps that were searched afresh in both codes had the same sort of outcome, though in one a search found only a part of the path. Their r²SCAN+rVV10 barriers and other energies differed by a mean 0.018 eV (under 2%), and by at most 0.05 eV but for two reaction energies (0.13 and 0.28 eV), whose searches probably found different products. The other 2 weren't compared. RPBE has no dispersion term, so can put a state that dispersion binds, as it does a large adsorbed molecule, far too high. The methods' agreement is therefore also counted without it. A value “on a cluster” is a hybrid's on the slab, corrected to the named method on a cluster that is cut from it, and so isn't independent of that hybrid's."}], "members": [{"member": "F₂", "note": "No path was found. A search for the etchant's first reaction there has a record of its own."}, {"member": "HCl", "r²SCAN+rVV10": 1.78, "HSE06-D3(BJ)": 1.95, "rev-vdW-DF2": 1.68, "RPBE": 1.91, "ωB97M-V on a cluster": 2.2}, {"member": "HF", "r²SCAN+rVV10": 1.84, "HSE06-D3(BJ)": 2.03, "rev-vdW-DF2": 1.79, "RPBE": 1.82, "ωB97M-V on a cluster": 2.12}, {"member": "H₂O", "r²SCAN+rVV10": 1.59, "HSE06-D3(BJ)": 1.69, "rev-vdW-DF2": 1.52, "RPBE": 1.54, "ωB97M-V on a cluster": 1.77}], "agreement": {"margin": 0.03, "all methods but RPBE and ωB97M-V on a cluster": {"on_each_member's_sign": {"agree": 3, "disagree": 0}, "on_each_pair's_order": {"agree": 3, "disagree": 0}}, "all methods": {"on_each_member's_sign": {"agree": 3, "disagree": 0}, "on_each_pair's_order": {"agree": 2, "disagree": 1}}, "HSE06-D3(BJ) against r²SCAN+rVV10": {"on_each_member's_sign": {"agree": 3, "disagree": 0}, "on_each_pair's_order": {"agree": 3, "disagree": 0}, "mean_difference": 0.153, "mean_absolute_difference_as_percent_of_the_mean_size": 8.8, "mean_absolute_difference_in_changes_between_members_as_percent_of_their_mean_size": 36.0}, "rev-vdW-DF2 against r²SCAN+rVV10": {"on_each_member's_sign": {"agree": 3, "disagree": 0}, "on_each_pair's_order": {"agree": 3, "disagree": 0}, "mean_difference": -0.0733, "mean_absolute_difference_as_percent_of_the_mean_size": 4.2, "mean_absolute_difference_in_changes_between_members_as_percent_of_their_mean_size": 20.0}, "RPBE against r²SCAN+rVV10": {"on_each_member's_sign": {"agree": 3, "disagree": 0}, "on_each_pair's_order": {"agree": 2, "disagree": 1}, "mean_difference": 0.02, "mean_absolute_difference_as_percent_of_the_mean_size": 3.8, "mean_absolute_difference_in_changes_between_members_as_percent_of_their_mean_size": 72.0}, "ωB97M-V on a cluster against r²SCAN+rVV10": {"on_each_member's_sign": {"agree": 3, "disagree": 0}, "on_each_pair's_order": {"agree": 2, "disagree": 1}, "mean_difference": 0.293, "mean_absolute_difference_as_percent_of_the_mean_size": 16.9, "mean_absolute_difference_in_changes_between_members_as_percent_of_their_mean_size": 96.0}}}, {"quantity": "the saddle's energy from the gas, in eV", "methods_and_checks": [{"for": ["F₂"], "about": "Plane-wave PAW DFT on slabs in VASP 6.6.1, with no zero-point terms. A learned potential proposed the structures, r²SCAN+rVV10 converged them, and any other method is a single point on those. Where 17 saddles from the same search were set against experiments, mostly for small molecules on silicon and metals, r²SCAN+rVV10's energy from the gas was off by 0.38 eV on average (70% of their mean size), and too low in 16. Against seven measured activation energies of eliminations from silanes, halodisilanes and germanes in the gas, r²SCAN+rVV10 with zero-point terms was off by 0.18 eV on average (8%), and missed our mark on the changes between like reactions (0.28 eV off, or about 100% of their mean size). On those molecules ωB97M-V (7%) and CCSD(T) (5%) met our marks. The highest step of one atom's removal didn't predict the measured activation energies of eight whole etches of Si and SiO₂, and missed our mark. Three of those, all by halogens or their atoms, had a stage for which no path to a stable product was found, and the other five were off by 0.8 eV on average (about 80%). These checks, and any counts of repeated searches, are from calculations in our DFT code, another code. The quickest 26 of 28 steps that were searched afresh in both codes had the same sort of outcome, though in one a search found only a part of the path. Their r²SCAN+rVV10 barriers and other energies differed by a mean 0.018 eV (under 2%), and by at most 0.05 eV but for two reaction energies (0.13 and 0.28 eV), whose searches probably found different products. The other 2 weren't compared. RPBE has no dispersion term, so can put a state that dispersion binds, as it does a large adsorbed molecule, far too high. The methods' agreement is therefore also counted without it."}, {"for": ["HCl", "HF", "H₂O"], "about": "Plane-wave PAW DFT on slabs in VASP 6.6.1, with no zero-point terms. A learned potential proposed the structures, r²SCAN+rVV10 converged them, and any other method is a single point on those. Where 17 saddles from the same search were set against experiments, mostly for small molecules on silicon and metals, r²SCAN+rVV10's energy from the gas was off by 0.38 eV on average (70% of their mean size), and too low in 16. Against seven measured activation energies of eliminations from silanes, halodisilanes and germanes in the gas, r²SCAN+rVV10 with zero-point terms was off by 0.18 eV on average (8%), and missed our mark on the changes between like reactions (0.28 eV off, or about 100% of their mean size). On those molecules ωB97M-V (7%) and CCSD(T) (5%) met our marks. The highest step of one atom's removal didn't predict the measured activation energies of eight whole etches of Si and SiO₂, and missed our mark. Three of those, all by halogens or their atoms, had a stage for which no path to a stable product was found, and the other five were off by 0.8 eV on average (about 80%). These checks, and any counts of repeated searches, are from calculations in our DFT code, another code. The quickest 26 of 28 steps that were searched afresh in both codes had the same sort of outcome, though in one a search found only a part of the path. Their r²SCAN+rVV10 barriers and other energies differed by a mean 0.018 eV (under 2%), and by at most 0.05 eV but for two reaction energies (0.13 and 0.28 eV), whose searches probably found different products. The other 2 weren't compared. RPBE has no dispersion term, so can put a state that dispersion binds, as it does a large adsorbed molecule, far too high. The methods' agreement is therefore also counted without it. A value “on a cluster” is a hybrid's on the slab, corrected to the named method on a cluster that is cut from it, and so isn't independent of that hybrid's."}], "members": [{"member": "F₂", "note": "No path was found. A search for the etchant's first reaction there has a record of its own."}, {"member": "HCl", "r²SCAN+rVV10": 1.47, "HSE06-D3(BJ)": 1.64, "rev-vdW-DF2": 1.38, "RPBE": 1.89, "ωB97M-V on a cluster": 1.92}, {"member": "HF", "r²SCAN+rVV10": 1.36, "HSE06-D3(BJ)": 1.62, "rev-vdW-DF2": 1.35, "RPBE": 1.68, "ωB97M-V on a cluster": 1.71}, {"member": "H₂O", "r²SCAN+rVV10": 1.21, "HSE06-D3(BJ)": 1.37, "rev-vdW-DF2": 1.18, "RPBE": 1.54, "ωB97M-V on a cluster": 1.43}], "agreement": {"margin": 0.03, "all methods but RPBE and ωB97M-V on a cluster": {"on_each_member's_sign": {"agree": 3, "disagree": 0}, "on_each_pair's_order": {"agree": 2, "disagree": 0, "too_close_to_tell": 1}}, "all methods": {"on_each_member's_sign": {"agree": 3, "disagree": 0}, "on_each_pair's_order": {"agree": 2, "disagree": 0, "too_close_to_tell": 1}}, "HSE06-D3(BJ) against r²SCAN+rVV10": {"on_each_member's_sign": {"agree": 3, "disagree": 0}, "on_each_pair's_order": {"agree": 2, "disagree": 0, "too_close_to_tell": 1}, "mean_difference": 0.197, "mean_absolute_difference_as_percent_of_the_mean_size": 14.6, "mean_absolute_difference_in_changes_between_members_as_percent_of_their_mean_size": 38.5}, "rev-vdW-DF2 against r²SCAN+rVV10": {"on_each_member's_sign": {"agree": 3, "disagree": 0}, "on_each_pair's_order": {"agree": 2, "disagree": 0, "too_close_to_tell": 1}, "mean_difference": -0.0433, "mean_absolute_difference_as_percent_of_the_mean_size": 3.2, "mean_absolute_difference_in_changes_between_members_as_percent_of_their_mean_size": 30.8}, "RPBE against r²SCAN+rVV10": {"on_each_member's_sign": {"agree": 3, "disagree": 0}, "on_each_pair's_order": {"agree": 3, "disagree": 0}, "mean_difference": 0.357, "mean_absolute_difference_as_percent_of_the_mean_size": 26.5, "mean_absolute_difference_in_changes_between_members_as_percent_of_their_mean_size": 38.5}, "ωB97M-V on a cluster against r²SCAN+rVV10": {"on_each_member's_sign": {"agree": 3, "disagree": 0}, "on_each_pair's_order": {"agree": 3, "disagree": 0}, "mean_difference": 0.34, "mean_absolute_difference_as_percent_of_the_mean_size": 25.2, "mean_absolute_difference_in_changes_between_members_as_percent_of_their_mean_size": 88.5}}}, {"quantity": "the reaction energy, in eV", "methods_and_checks": [{"for": ["F₂"], "about": "Plane-wave PAW DFT on slabs in VASP 6.6.1, with no zero-point terms. A learned potential proposed the structures, r²SCAN+rVV10 converged them, and any other method is a single point on those. Where 17 saddles from the same search were set against experiments, mostly for small molecules on silicon and metals, r²SCAN+rVV10's energy from the gas was off by 0.38 eV on average (70% of their mean size), and too low in 16. Against seven measured activation energies of eliminations from silanes, halodisilanes and germanes in the gas, r²SCAN+rVV10 with zero-point terms was off by 0.18 eV on average (8%), and missed our mark on the changes between like reactions (0.28 eV off, or about 100% of their mean size). On those molecules ωB97M-V (7%) and CCSD(T) (5%) met our marks. The highest step of one atom's removal didn't predict the measured activation energies of eight whole etches of Si and SiO₂, and missed our mark. Three of those, all by halogens or their atoms, had a stage for which no path to a stable product was found, and the other five were off by 0.8 eV on average (about 80%). These checks, and any counts of repeated searches, are from calculations in our DFT code, another code. The quickest 26 of 28 steps that were searched afresh in both codes had the same sort of outcome, though in one a search found only a part of the path. Their r²SCAN+rVV10 barriers and other energies differed by a mean 0.018 eV (under 2%), and by at most 0.05 eV but for two reaction energies (0.13 and 0.28 eV), whose searches probably found different products. The other 2 weren't compared. RPBE has no dispersion term, so can put a state that dispersion binds, as it does a large adsorbed molecule, far too high. The methods' agreement is therefore also counted without it."}, {"for": ["HCl", "HF", "H₂O"], "about": "Plane-wave PAW DFT on slabs in VASP 6.6.1, with no zero-point terms. A learned potential proposed the structures, r²SCAN+rVV10 converged them, and any other method is a single point on those. Where 17 saddles from the same search were set against experiments, mostly for small molecules on silicon and metals, r²SCAN+rVV10's energy from the gas was off by 0.38 eV on average (70% of their mean size), and too low in 16. Against seven measured activation energies of eliminations from silanes, halodisilanes and germanes in the gas, r²SCAN+rVV10 with zero-point terms was off by 0.18 eV on average (8%), and missed our mark on the changes between like reactions (0.28 eV off, or about 100% of their mean size). On those molecules ωB97M-V (7%) and CCSD(T) (5%) met our marks. The highest step of one atom's removal didn't predict the measured activation energies of eight whole etches of Si and SiO₂, and missed our mark. Three of those, all by halogens or their atoms, had a stage for which no path to a stable product was found, and the other five were off by 0.8 eV on average (about 80%). These checks, and any counts of repeated searches, are from calculations in our DFT code, another code. The quickest 26 of 28 steps that were searched afresh in both codes had the same sort of outcome, though in one a search found only a part of the path. Their r²SCAN+rVV10 barriers and other energies differed by a mean 0.018 eV (under 2%), and by at most 0.05 eV but for two reaction energies (0.13 and 0.28 eV), whose searches probably found different products. The other 2 weren't compared. RPBE has no dispersion term, so can put a state that dispersion binds, as it does a large adsorbed molecule, far too high. The methods' agreement is therefore also counted without it. A value “on a cluster” is a hybrid's on the slab, corrected to the named method on a cluster that is cut from it, and so isn't independent of that hybrid's."}], "members": [{"member": "F₂", "note": "Its own record lists a doubt. A search for the etchant's first reaction there has a record of its own. It's to the lowest product found. The first search's product gives -6.17 eV in r²SCAN+rVV10. In the lowest product one of the etchant's atoms bridges two others.", "r²SCAN+rVV10": -6.36, "HSE06-D3(BJ)": -6.07, "rev-vdW-DF2": -5.98, "RPBE": -5.41}, {"member": "HCl", "r²SCAN+rVV10": -0.24, "HSE06-D3(BJ)": -0.14, "rev-vdW-DF2": -0.14, "RPBE": 0.3, "ωB97M-V on a cluster": -0.21}, {"member": "HF", "r²SCAN+rVV10": -0.13, "HSE06-D3(BJ)": 0.06, "rev-vdW-DF2": 0.0, "RPBE": 0.29, "ωB97M-V on a cluster": -0.1}, {"member": "H₂O", "r²SCAN+rVV10": 0.19, "HSE06-D3(BJ)": 0.32, "rev-vdW-DF2": 0.29, "RPBE": 0.66, "ωB97M-V on a cluster": 0.2}], "agreement": {"margin": 0.03, "all methods but RPBE and ωB97M-V on a cluster": {"on_each_member's_sign": {"agree": 3, "disagree": 1}, "on_each_pair's_order": {"agree": 6, "disagree": 0}}, "all methods": {"on_each_member's_sign": {"agree": 2, "disagree": 2}, "on_each_pair's_order": {"agree": 5, "disagree": 0, "too_close_to_tell": 1}}, "HSE06-D3(BJ) against r²SCAN+rVV10": {"on_each_member's_sign": {"agree": 3, "disagree": 1}, "on_each_pair's_order": {"agree": 6, "disagree": 0}, "mean_difference": 0.177, "mean_absolute_difference_as_percent_of_the_mean_size": 10.3, "mean_absolute_difference_in_changes_between_members_as_percent_of_their_mean_size": 3.2}, "rev-vdW-DF2 against r²SCAN+rVV10": {"on_each_member's_sign": {"agree": 3, "disagree": 0, "too_close_to_tell": 1}, "on_each_pair's_order": {"agree": 6, "disagree": 0}, "mean_difference": 0.177, "mean_absolute_difference_as_percent_of_the_mean_size": 10.3, "mean_absolute_difference_in_changes_between_members_as_percent_of_their_mean_size": 4.4}, "RPBE against r²SCAN+rVV10": {"on_each_member's_sign": {"agree": 2, "disagree": 2}, "on_each_pair's_order": {"agree": 5, "disagree": 0, "too_close_to_tell": 1}, "mean_difference": 0.595, "mean_absolute_difference_as_percent_of_the_mean_size": 34.4, "mean_absolute_difference_in_changes_between_members_as_percent_of_their_mean_size": 8.4}, "ωB97M-V on a cluster against r²SCAN+rVV10": {"on_each_member's_sign": {"agree": 3, "disagree": 0}, "on_each_pair's_order": {"agree": 3, "disagree": 0}, "mean_difference": 0.0233, "mean_absolute_difference_as_percent_of_the_mean_size": 12.5, "mean_absolute_difference_in_changes_between_members_as_percent_of_their_mean_size": 4.7}}}, {"quantity": "the adsorption energy, in eV", "methods_and_checks": ["Plane-wave PAW DFT on slabs in VASP 6.6.1, with no zero-point terms. A learned potential proposed the structures, r²SCAN+rVV10 converged them, and any other method is a single point on those. Where 17 saddles from the same search were set against experiments, mostly for small molecules on silicon and metals, r²SCAN+rVV10's energy from the gas was off by 0.38 eV on average (70% of their mean size), and too low in 16. Against seven measured activation energies of eliminations from silanes, halodisilanes and germanes in the gas, r²SCAN+rVV10 with zero-point terms was off by 0.18 eV on average (8%), and missed our mark on the changes between like reactions (0.28 eV off, or about 100% of their mean size). On those molecules ωB97M-V (7%) and CCSD(T) (5%) met our marks. The highest step of one atom's removal didn't predict the measured activation energies of eight whole etches of Si and SiO₂, and missed our mark. Three of those, all by halogens or their atoms, had a stage for which no path to a stable product was found, and the other five were off by 0.8 eV on average (about 80%). These checks, and any counts of repeated searches, are from calculations in our DFT code, another code. The quickest 26 of 28 steps that were searched afresh in both codes had the same sort of outcome, though in one a search found only a part of the path. Their r²SCAN+rVV10 barriers and other energies differed by a mean 0.018 eV (under 2%), and by at most 0.05 eV but for two reaction energies (0.13 and 0.28 eV), whose searches probably found different products. The other 2 weren't compared. RPBE has no dispersion term, so can put a state that dispersion binds, as it does a large adsorbed molecule, far too high. The methods' agreement is therefore also counted without it. A value “on a cluster” is a hybrid's on the slab, corrected to the named method on a cluster that is cut from it, and so isn't independent of that hybrid's."], "members": [{"member": "HCl", "r²SCAN+rVV10": -0.31, "HSE06-D3(BJ)": -0.31, "rev-vdW-DF2": -0.3, "RPBE": -0.03, "ωB97M-V on a cluster": -0.28}, {"member": "HF", "r²SCAN+rVV10": -0.48, "HSE06-D3(BJ)": -0.41, "rev-vdW-DF2": -0.44, "RPBE": -0.13, "ωB97M-V on a cluster": -0.41}, {"member": "H₂O", "r²SCAN+rVV10": -0.39, "HSE06-D3(BJ)": -0.32, "rev-vdW-DF2": -0.33, "RPBE": 0.05, "ωB97M-V on a cluster": -0.34}], "agreement": {"margin": 0.03, "all methods but RPBE and ωB97M-V on a cluster": {"on_each_member's_sign": {"agree": 3, "disagree": 0}, "on_each_pair's_order": {"agree": 2, "disagree": 0, "too_close_to_tell": 1}}, "all methods": {"on_each_member's_sign": {"agree": 1, "disagree": 1, "too_close_to_tell": 1}, "on_each_pair's_order": {"agree": 2, "disagree": 1}}, "HSE06-D3(BJ) against r²SCAN+rVV10": {"on_each_member's_sign": {"agree": 3, "disagree": 0}, "on_each_pair's_order": {"agree": 2, "disagree": 0, "too_close_to_tell": 1}, "mean_difference": 0.0467, "mean_absolute_difference_as_percent_of_the_mean_size": 11.9, "mean_absolute_difference_in_changes_between_members_as_percent_of_their_mean_size": 41.2}, "rev-vdW-DF2 against r²SCAN+rVV10": {"on_each_member's_sign": {"agree": 3, "disagree": 0}, "on_each_pair's_order": {"agree": 2, "disagree": 0, "too_close_to_tell": 1}, "mean_difference": 0.0367, "mean_absolute_difference_as_percent_of_the_mean_size": 9.3, "mean_absolute_difference_in_changes_between_members_as_percent_of_their_mean_size": 29.4}, "RPBE against r²SCAN+rVV10": {"on_each_member's_sign": {"agree": 1, "disagree": 1, "too_close_to_tell": 1}, "on_each_pair's_order": {"agree": 2, "disagree": 1}, "mean_difference": 0.357, "mean_absolute_difference_as_percent_of_the_mean_size": 90.7, "mean_absolute_difference_in_changes_between_members_as_percent_of_their_mean_size": 94.1}, "ωB97M-V on a cluster against r²SCAN+rVV10": {"on_each_member's_sign": {"agree": 3, "disagree": 0}, "on_each_pair's_order": {"agree": 3, "disagree": 0}, "mean_difference": 0.05, "mean_absolute_difference_as_percent_of_the_mean_size": 12.7, "mean_absolute_difference_in_changes_between_members_as_percent_of_their_mean_size": 23.5}}}]}